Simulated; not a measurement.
{"formula": "Ca2NiPdN", "space_group": "P4/mmm", "property": "electric field gradients and quadrupole couplings", "method": {"name": "r²SCAN", "program": "our DFT code", "known_error": "In our tests on 74 crystals, 83 quadrupole couplings of various elements lay typically 10% from the measured ones, and within 25% four times in five, though small ones can be far off."}, "notes": ["The gradients are for atoms at rest. Vzz is the tensor's principal value of largest size. A coupling is the size of eQVzz/h, for the isotope's tabulated quadrupole moment Q (Stone, IAEA, INDC(NDS)-0833, 2021).", "The gradient at Ni is less sure than the known error says. In our repeats of gradients over 0.3 × 10²¹ V/m² that passed our other checks, our DFT code's and VASP's sizes differed by over a quarter at 17 of 48 sites of Ni and 12 of 44 of Ir, against 4% of all others."], "caution": "Some of these results are doubtful; see the notes after them.", "structure": {"cell": {"a": 4.983, "c": 3.519}, "sites": [["Ca", "2e", 0, 0.5, 0.5], ["Ni", "1a", 0, 0, 0], ["Pd", "1c", 0.5, 0.5, 0], ["N", "1b", 0, 0, 0.5]], "relaxed_in": "r²SCAN", "starting_structure": "a calculated one from the Alexandria database"}, "values": {"sites": {"Ca": {"Vzz_1e21_V_per_m2": -4.52, "asymmetry": 0.35, "isotope": "43Ca", "quadrupole_coupling_size_MHz": 4.46, "highest_NQR_line_MHz": 0.945}, "Ni": {"Vzz_1e21_V_per_m2": -3.12, "asymmetry": 0.0, "isotope": "61Ni", "quadrupole_coupling_size_MHz": 12.2, "highest_NQR_line_MHz": 6.11}, "Pd": {"Vzz_1e21_V_per_m2": null}, "N": {"Vzz_1e21_V_per_m2": -1.94, "asymmetry": 0.0, "Vzz_axis": "along c (towards a neighbouring Ni)", "isotope": "14N", "quadrupole_coupling_size_MHz": 0.96, "highest_NQR_line_MHz": 0.72}}}, "ground_state": {"method": "r²SCAN", "program": "our DFT code", "energy_above_hull_meV_per_atom": 42, "magnetic_order": "none", "kind_of_order_is_decided_in_this_method": false}, "notes_on_the_results": {"notes": ["In 10²¹ V/m², Vzz comes out as −3.2 (asymmetry 0.00) at Pd. That isn't given as a value, since it's what is left of large parts that cancel, on which our codes have disagreed.", "By Löwdin's projections, N's p orbital along the axis of Vzz holds 1.48 electrons, and the two across it 1.44 each on average. These counts move charge from anions to cations, so they compare only between sites with like neighbours, and to about 0.03 electron. In our tests an imbalance of under 0.2 electron followed the gradient poorly.", "At Ca and Ni, a coarser mesh of k-points may change the gradient by up to a quarter, or by 0.04 × 10²¹ V/m² where it is small.", "The remaining notes are on the crystal's structure and ground state.", "The magnetic order is undecided, since the lowest states are too close to rank with confidence."]}, "run_times": {"this_property": ["Our DFT code, r²SCAN single point with electric field gradients, 2 runs (5 atoms): 18 s (2,106 k-points) and 28 s (4,536 k-points) on 4 vCPUs (AMD EPYC).", "Our DFT code, r²SCAN single point (5 atoms, 980 k-points): 13 s on 4 vCPUs (AMD EPYC).", "Together these used 3.9 vCPU-minutes."]}}